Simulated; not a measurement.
{"material": "amorphous SiO₂/largely crystalline HfO₂ with an oxide layer of 50% Al and 50% Bi", "family": "dipole layers between amorphous silica and largely crystalline hafnia", "design": {"dopant": "Bi", "codopant": "Al", "share": 50}, "added_cations_1e14_per_cm2": {"Al": 3.63, "Bi": 3.63}, "method": "Learned potentials made this structure. NEP89 quenched the two films, and PET-MAD relaxed them, and then, with every mass set to 25 u, melted the middle of the stack at 5000 K, held it at 3200 K for 4.5 ps, cooled it to 1400 K in 9 ps and then to 100 K, and relaxed it. r²SCAN at 500 eV (PAW, Γ point, dipole correction) then relaxed it for up to 12 steps, towards 0.12 eV/Å. Atoms tagged 0 stayed where the potentials put them, and those tagged 2 moved as one body. The undoped stacks' and crystalline oxides' values were calculated beforehand in the DFT code, with the same PAW files. A threshold shift is the vacuum step of a blank, which is the same stack with a layer of HfO₂, less this stack's.", "check_against_measurements": "This method missed its check: for six elements, differences between mean shifts were 0.32 V off, where 0.25 was allowed and predicting no change gives 0.44. That supports a large change's direction, and not its size. The other quantities are unchecked. Measured with Al alone, in other stacks: +40 mV for each 10¹⁴/cm² (Suarez-Segovia et al., IEEE Electron Device Letters), and +0.12 V for 0.56 nm of its oxide (Zheng et al., IEEE Transactions on Electron Devices, 2022). No measured shift was compared for Bi.", "limits": "There is no silicon channel, gate metal or fixed charge, and the layer was put at the interface by hand. The potentials have no explicit long-range electrostatics. PET-MAD's energies favour large dipoles more than r²SCAN's do, so it probably exaggerates differences between layers. The slab's free faces can set its gap. The melt's height is fixed by an assumed volume for each oxide, which the added thickness mostly repeats.", "note": "This is one small glass. Its step scatters from glass to glass by 0.6 to 1.2 V, depending on the layer, so only the mean of many is a prediction. A state's shares are as the DFT code divides it among the atoms, and another division would give other shares.", "zero_of_the_shifts": "The blank only adds HfO₂ to HfO₂, which should shift nothing, yet its vacuum step lies 0.26 ± 0.05 V from that of the stack with no layer, for an unknown cause. So the zero of these shifts is unsure by about that much, and those from the blank were mostly more negative than the measured ones.", "threshold_shift_of_all_cells_V": {"mean": -0.333, "standard_error": 0.073, "cells": 126, "mean_from_the_stack_with_no_layer": -0.07}, "r2SCAN": {"vacuum_step_hafnia_less_silica_eV": -0.283, "slab_gap_eV": 4.128, "highest_filled_state_shares": {"O": 0.94, "Si": 0.0, "Hf": 0.05, "Bi": 0.01, "Al": 0.0}, "lowest_empty_state_shares": {"O": 0.43, "Si": 0.01, "Hf": 0.16, "Bi": 0.39, "Al": 0.01}, "threshold_shift_V": -0.682, "largest_force_left_eV_per_angstrom": 0.075, "dopants": {"Al": {"effective_coordination_number": 4.39, "oxygen_bond_angstrom": 1.808, "share_of_its_oxygens_on_Si": 0.29, "share_of_its_oxygens_on_Hf": 0.82}, "Bi": {"effective_coordination_number": 3.44, "oxygen_bond_angstrom": 2.143, "share_of_its_oxygens_on_Si": 0.4, "share_of_its_oxygens_on_Hf": 0.6}}, "Si_O_Si_bridges": 42, "oxygens_on_one_Si": 12, "O_O_bonds": 0}, "HSE06_on_that_structure": {"vacuum_step_hafnia_less_silica_eV": -0.292, "slab_gap_eV": 5.027}, "structure_from_the_learned_potentials": {"cell_angstrom": [10.5, 10.5, 29.0], "elements": "O Si Si Si O O O Si O O O O O O O Si O O Si Si O O Si O O Si O O Si O Si O Si O Si O O O Si O O O O O Si Si O O O Si O O O O Si O O Si O O O O O Si O Si O Si Si Si O O O O Hf O O O Hf Hf O Hf O Hf Hf O O Hf O O O O Hf O O O O Hf Hf O O O Hf O O Hf O O O O Hf O Hf Hf O O Hf Hf Hf O O O O O O O O O Hf O O Hf Hf Hf Hf O O O O Hf O O O O Bi O Al O O Bi Bi O O O O O O O O Bi O Al Al Al", "tags": "00010101100101010011101101110001011110000001000010010101011110101100010112121211111222221212111212222222112122211212121121221211112122121122211111111111111111111111", "positions_angstrom": [[7.743, 0.365, 5.54], [9.655, 6.299, 8.159], [7.18, 1.645, 6.415], [7.263, 9.248, 11.381], [1.966, 5.513, 5.742], [2.414, 3.346, 9.636], [10.245, 7.582, 7.374], [2.082, 9.624, 10.305], [2.361, 0.703, 10.629], [6.762, 8.245, 5.346], [7.498, 1.3, 7.993], [0.392, 2.351, 10.945], [8.402, 5.485, 7.508], [4.344, 9.196, 13.401], [0.429, 5.288, 8.081], [4.112, 0.283, 13.831], [3.124, 0.401, 6.767], [3.268, 7.054, 7.504], [10.084, 8.476, 11.905], [0.26, 5.71, 13.336], [4.884, 4.143, 11.671], [9.973, 4.476, 5.789], [5.117, 5.705, 11.314], [4.336, 6.752, 12.294], [5.882, 6.712, 7.333], [8.212, 2.274, 14.177], [7.307, 9.855, 12.894], [7.333, 10.251, 10.098], [1.796, 0.036, 7.636], [5.55, 1.588, 6.216], [4.544, 6.226, 8.091], [8.594, 8.338, 11.29], [3.195, 3.532, 8.183], [9.096, 6.397, 9.646], [9.694, 3.181, 11.644], [4.684, 1.321, 12.76], [5.799, 8.609, 11.227], [1.057, 1.199, 8.531], [6.973, 10.341, 8.542], [4.412, 6.795, 5.206], [4.245, 4.676, 7.709], [9.366, 8.758, 5.354], [4.045, 2.17, 8.292], [1.784, 5.337, 13.781], [7.913, 9.271, 5.935], [8.308, 4.665, 6.111], [7.144, 5.593, 5.307], [2.264, 9.379, 8.682], [9.018, 2.23, 12.785], [2.872, 6.86, 5.927], [5.365, 10.351, 8.184], [4.697, 6.154, 9.724], [7.734, 9.245, 7.584], [3.17, 8.746, 11.083], [6.051, 6.814, 5.721], [8.562, 3.454, 10.561], [7.751, 3.126, 6.085], [8.454, 9.735, 14.054], [0.608, 9.167, 10.85], [3.321, 10.004, 18.657], [9.111, 2.9, 15.36], [1.903, 3.441, 7.171], [0.22, 7.107, 12.468], [0.908, 4.65, 6.648], [10.229, 4.522, 12.355], [4.414, 8.348, 12.01], [0.64, 10.018, 6.665], [0.274, 8.526, 6.174], [4.538, 0.976, 7.334], [1.569, 1.957, 9.924], [1.712, 7.989, 5.536], [8.316, 8.641, 15.239], [6.34, 3.717, 16.858], [2.184, 5.846, 21.972], [9.744, 2.364, 19.738], [10.157, 2.351, 21.766], [0.151, 10.199, 15.81], [2.185, 9.347, 21.975], [4.805, 2.342, 19.539], [4.842, 5.986, 19.549], [2.516, 0.436, 14.102], [10.193, 5.928, 19.542], [0.639, 1.864, 17.953], [3.65, 9.346, 23.373], [6.315, 0.603, 22.271], [7.43, 2.354, 21.973], [4.902, 5.852, 21.789], [6.315, 7.6, 22.271], [0.851, 9.505, 18.273], [4.945, 0.6, 23.745], [3.068, 9.029, 16.402], [7.761, 4.103, 23.79], [9.819, 9.574, 19.73], [6.144, 4.012, 19.903], [4.795, 0.496, 15.345], [7.427, 9.352, 21.976], [0.643, 7.393, 16.587], [3.65, 2.345, 23.373], [8.907, 2.351, 23.354], [10.2, 7.601, 23.72], [7.759, 0.604, 23.788], [10.156, 5.85, 21.766], [3.649, 5.846, 23.371], [4.902, 9.351, 21.79], [3.822, 6.586, 17.611], [5.074, 2.575, 16.006], [2.502, 7.595, 23.789], [1.427, 5.852, 18.51], [2.502, 4.096, 23.789], [4.946, 7.597, 23.746], [1.071, 0.596, 22.254], [4.207, 3.518, 14.35], [2.15, 7.805, 18.32], [1.07, 4.096, 22.251], [0.801, 0.605, 20.201], [2.502, 0.595, 23.794], [7.602, 4.379, 18.264], [8.907, 5.85, 23.353], [2.055, 3.78, 18.273], [2.864, 2.005, 19.191], [10.201, 4.098, 23.722], [9.178, 7.841, 18.745], [10.198, 0.6, 23.721], [4.946, 4.099, 23.747], [6.116, 7.631, 20.192], [4.903, 2.353, 21.79], [5.713, 0.593, 20.153], [6.362, 6.084, 18.12], [4.983, 9.222, 19.721], [0.799, 7.664, 20.139], [2.185, 2.344, 21.975], [9.556, 8.677, 16.855], [1.07, 7.597, 22.251], [8.906, 9.35, 23.353], [9.592, 1.394, 16.667], [7.429, 5.851, 21.974], [3.232, 3.076, 16.634], [8.842, 4.296, 19.907], [7.76, 7.6, 23.788], [6.315, 4.102, 22.272], [10.156, 9.35, 21.766], [3.576, 7.64, 19.819], [8.754, 0.68, 20.15], [6.66, 2.746, 14.028], [5.468, 7.193, 16.55], [1.079, 4.335, 16.462], [4.324, 10.248, 17.033], [8.881, 10.328, 17.709], [8.567, 2.536, 18.028], [1.686, 9.093, 14.784], [2.037, 3.428, 14.716], [8.3, 0.703, 14.797], [0.82, 3.916, 19.984], [9.268, 5.457, 17.609], [6.714, 5.944, 11.436], [5.531, 9.031, 17.649], [3.751, 4.313, 19.232], [9.859, 9.479, 13.213], [9.876, 5.839, 14.676], [7.486, 4.985, 9.75], [5.021, 1.366, 17.694], [1.838, 0.572, 18.784], [5.166, 2.995, 12.962], [10.485, 5.693, 16.305]]}, "structure_after_r2SCAN": {"cell_angstrom": [10.5, 10.5, 29.0], "elements": "O Si Si Si O O O Si O O O O O O O Si O O Si Si O O Si O O Si O O Si O Si O Si O Si O O O Si O O O O O Si Si O O O Si O O O O Si O O Si O O O O O Si O Si O Si Si Si O O O O Hf O O O Hf Hf O Hf O Hf Hf O O Hf O O O O Hf O O O O Hf Hf O O O Hf O O Hf O O O O Hf O Hf Hf O O Hf Hf Hf O O O O O O O O O Hf O O Hf Hf Hf Hf O O O O Hf O O O O Bi O Al O O Bi Bi O O O O O O O O Bi O Al Al Al", "tags": "00010101100101010011101101110001011110000001000010010101011110101100010112121211111222221212111212222222112122211212121121221211112122121122211111111111111111111111", "positions_angstrom": [[7.743, 0.365, 5.54], [9.655, 6.299, 8.159], [7.18, 1.645, 6.415], [7.186, 9.285, 11.347], [1.966, 5.513, 5.742], [2.418, 3.358, 9.63], [10.245, 7.582, 7.374], [2.043, 9.656, 10.292], [2.393, 0.722, 10.604], [6.762, 8.245, 5.346], [7.498, 1.3, 7.993], [0.432, 2.369, 10.966], [8.402, 5.485, 7.508], [4.345, 9.333, 13.346], [0.429, 5.288, 8.081], [4.149, 0.471, 13.649], [3.124, 0.401, 6.767], [3.268, 7.054, 7.504], [10.014, 8.572, 11.803], [0.244, 5.844, 13.162], [4.928, 4.218, 11.475], [9.973, 4.476, 5.789], [5.132, 5.807, 11.286], [4.345, 6.818, 12.298], [5.882, 6.712, 7.333], [8.155, 2.446, 13.956], [7.207, 9.893, 12.849], [7.311, 10.307, 10.094], [1.796, 0.036, 7.636], [5.55, 1.588, 6.216], [4.544, 6.226, 8.091], [8.513, 8.378, 11.238], [3.195, 3.532, 8.183], [9.063, 6.475, 9.618], [9.698, 3.283, 11.477], [4.807, 1.373, 12.505], [5.714, 8.67, 11.143], [1.057, 1.199, 8.531], [6.973, 10.341, 8.542], [4.412, 6.795, 5.206], [4.245, 4.676, 7.709], [9.366, 8.758, 5.354], [4.045, 2.17, 8.292], [1.772, 5.467, 13.577], [7.913, 9.271, 5.935], [8.308, 4.665, 6.111], [7.144, 5.593, 5.307], [2.264, 9.379, 8.682], [8.8, 2.371, 12.487], [2.872, 6.86, 5.927], [5.365, 10.351, 8.184], [4.705, 6.256, 9.708], [7.734, 9.245, 7.584], [3.058, 8.74, 11.125], [6.051, 6.814, 5.721], [8.792, 3.608, 10.205], [7.751, 3.126, 6.085], [8.393, 9.898, 13.963], [0.521, 9.308, 10.762], [3.334, 10.467, 18.446], [9.137, 3.126, 15.034], [1.903, 3.441, 7.171], [0.223, 7.207, 12.256], [0.908, 4.65, 6.648], [10.164, 4.607, 12.266], [4.364, 8.416, 11.996], [0.64, 10.018, 6.665], [0.274, 8.526, 6.174], [4.538, 0.976, 7.334], [1.579, 1.967, 9.918], [1.712, 7.989, 5.536], [8.256, 8.876, 15.207], [6.353, 4.141, 16.623], [2.193, 6.346, 21.753], [9.777, 2.875, 19.515], [10.166, 2.851, 21.547], [0.129, 10.549, 15.591], [2.194, 9.847, 21.756], [4.833, 2.825, 19.328], [4.886, 6.47, 19.313], [2.553, 0.689, 13.846], [10.201, 6.427, 19.338], [0.69, 2.272, 17.701], [3.66, 9.845, 23.154], [6.324, 1.102, 22.052], [7.439, 2.854, 21.754], [4.911, 6.352, 21.57], [6.324, 8.1, 22.052], [0.861, 9.946, 18.062], [4.954, 1.099, 23.526], [3.053, 9.411, 16.23], [7.77, 4.602, 23.57], [9.836, 10.087, 19.538], [6.18, 4.483, 19.652], [4.797, 0.807, 15.148], [7.436, 9.852, 21.757], [0.653, 7.794, 16.356], [3.659, 2.845, 23.154], [8.916, 2.851, 23.134], [10.208, 8.101, 23.501], [7.768, 1.103, 23.569], [10.165, 6.35, 21.547], [3.658, 6.346, 23.152], [4.911, 9.851, 21.571], [3.853, 7.008, 17.417], [5.112, 2.948, 15.793], [2.511, 8.095, 23.57], [1.438, 6.324, 18.309], [2.512, 4.596, 23.57], [4.955, 8.097, 23.527], [1.08, 1.096, 22.035], [4.115, 3.582, 14.067], [2.192, 8.261, 18.134], [1.079, 4.596, 22.032], [0.827, 1.09, 19.977], [2.511, 1.095, 23.575], [7.62, 4.837, 18.025], [8.916, 6.35, 23.134], [2.103, 4.265, 18.087], [2.895, 2.475, 18.976], [10.21, 4.597, 23.503], [9.192, 8.285, 18.63], [10.207, 1.1, 23.502], [4.955, 4.599, 23.528], [6.146, 8.122, 19.965], [4.912, 2.852, 21.571], [5.737, 1.085, 19.933], [6.406, 6.554, 17.871], [5.017, 9.704, 19.502], [0.845, 8.144, 19.93], [2.194, 2.844, 21.756], [9.573, 9.047, 16.744], [1.079, 8.097, 22.032], [8.915, 9.85, 23.134], [9.621, 1.768, 16.479], [7.438, 6.351, 21.755], [3.3, 3.591, 16.429], [8.857, 4.783, 19.676], [7.769, 8.1, 23.569], [6.324, 4.601, 22.053], [10.164, 9.85, 21.547], [3.618, 8.123, 19.606], [8.79, 1.204, 19.926], [6.602, 2.952, 13.9], [5.473, 7.641, 16.306], [1.06, 4.717, 16.309], [4.324, 10.652, 16.821], [8.884, 10.736, 17.531], [8.634, 3.016, 17.77], [1.656, 9.406, 14.616], [1.988, 3.631, 14.618], [8.238, 0.905, 14.602], [0.841, 4.384, 19.766], [9.265, 5.965, 17.389], [6.73, 6.042, 11.458], [5.541, 9.46, 17.432], [3.776, 4.793, 19.067], [9.778, 9.568, 13.115], [9.878, 6.108, 14.488], [7.455, 5.078, 9.736], [5.017, 1.782, 17.461], [1.862, 1.038, 18.56], [5.148, 3.063, 12.757], [10.504, 6.089, 16.111]]}, "run_times": ["melt and quench of 2 cells with the learned potential PET-MAD, 64 runs (164 atoms): 3,528 to 5,524 s each on 4 vCPUs (AMD EPYC).", "r²SCAN relaxation, 128 runs (164 atoms): 132 to 892 s each on 16 vCPUs (AMD EPYC, Intel Xeon).", "HSE06 single point, 4 runs (164 atoms): 434 to 742 s each on 16 vCPUs (AMD EPYC, Intel Xeon)."]}